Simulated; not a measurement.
{"formula": "Au2S", "space_group": "Pn-3m", "property": "surface energy and band edges", "of": {"face": "(1 0 0)", "termination": "half a plane of Au, with S at 1.32 Å beneath it as cut"}, "method": {"name": "r²SCAN on a slab, with HSE06 for the band edges that are marked so", "program": "dft", "known_error": "In our tests on ten faces, ionisation energies were on average 0.4 eV off in HSE06 and 0.8 in r²SCAN, and up to 1.1 and 1.7 too low (MgO), and seven faces' affinities 0.3 and 0.4 eV off on average, and up to 0.9 and 1.2; the surface energy is untested."}, "notes": ["The band edges are the crystal's own, and leave out the face's states in the gap.", "The cut leaves half of one plane on each side, and a face that ends in a whole plane can have very different values.", "The cut breaks 7.2 Au–S (2.29 Å) bonds per nm², for the two new faces together.", "The slab is bare and stoichiometric. A learned potential (PET-OMat) chose its cut and starting positions, from which r²SCAN relaxed it, with its middle held. A reconstruction may have been missed.", "The remaining notes are on the crystal's structure and ground state.", "The gap in r²SCAN is typically 20 to 30% too narrow, by our tests.", "With spin–orbit coupling a gap in r²SCAN is usually too narrow, so it needn't be nearer the real one than the gap without."], "caution": "Some of these results are doubtful; see the notes after them.", "values": {"surface_energy_J_per_m2": 0.6, "ionisation_energy_eV": 6.59, "electron_affinity_eV": 4.15, "ionisation_energy_hse06_eV": 6.97, "electron_affinity_hse06_eV": 4.07, "gap_at_face_eV": 1.04, "filled_surface_states_above_valence_top_eV": 0.82, "empty_surface_states_below_conduction_bottom_eV": 0.57, "tensile_surface_stress_averaged_over_directions_N_per_m": -0.2, "outer_atoms_move_out_from_slab_middle_A": {"Au": -1.71}}, "structure": {"origin_choice": 2, "cell": {"a": 5.279}, "sites": [["Au", "4b", 0, 0, 0], ["S", "2a", 0.25, 0.25, 0.25]], "relaxed_in": "r²SCAN", "starting_structure": "a measured one from the Crystallography Open Database", "slab": {"atoms": 24, "thickness_A": 21.1, "surface_cell": {"a": 5.28, "b": 5.28, "gamma": 90.0}}}, "ground_state": {"method": "r²SCAN", "program": "dft", "energy_above_hull_meV_per_atom": 0, "magnetic_order": "none"}, "notes_on_the_results": {"notes": ["Relaxing moves Au atoms by up to 1.7 Å, so the values are of a face that has rearranged, and may no longer end as it was cut.", "The values leave out spin–orbit coupling, which takes the crystal's gap from 2.43 to 2.00 eV, and can move both band edges.", "The remaining notes are on the crystal's structure and ground state.", "Its volume ends 16% larger than in the measured structure from which it began, which is beyond the usual error."]}, "run_times": {"this_property": ["The learned potential PET-OMat, first guess at the structure, which DFT may not use (6 atoms): 9 s on 4 vCPUs (AMD EPYC).", "The learned potential PET-OMat, screening and relaxations of candidate slabs, 3 runs (at most 128 atoms): from 59 s (1 face) to 4.4 min (8 faces) on 16 vCPUs, summing to 7.5 min.", "r²SCAN relaxation in a fixed cell, 2 runs (cell with vacuum, 5 steps): 11 s (18 atoms, 16 k-points) and 24 s (48 atoms, 6 k-points) on 16 vCPUs (AMD EPYC).", "r²SCAN single point, 5 runs: from 4 s (6 atoms, 108 k-points) to 54 s (48 atoms, 6 k-points, cell with vacuum) on 4 vCPUs, summing to 1.7 min.", "r²SCAN relaxation in a fixed cell, 3 runs (cell with vacuum): from 28 s (24 atoms, 25 k-points, 5 steps) to 48 s (48 atoms, 6 k-points, 7 steps) on 16 vCPUs (AMD EPYC), summing to 1.8 min.", "r²SCAN single point, 3 runs (cell with vacuum): from 19 s (24 atoms, 36 k-points) to 30 s (48 atoms, 9 k-points) on 16 vCPUs (AMD EPYC), summing to 68 s.", "r²SCAN single point (18 atoms, 16 k-points, cell with vacuum): 25 s on 4 vCPUs (AMD EPYC).", "r²SCAN single point with band energies, 2 runs (cell with vacuum): 51 s (24 atoms, 36 k-points, bands at 24 k-points) and 75 s (48 atoms, 9 k-points, bands at 14 k-points) on 16 vCPUs (AMD EPYC).", "r²SCAN single point with band energies (6 atoms, 54 k-points, bands at 1 k-point): 5 s on 4 vCPUs (AMD EPYC).", "HSE06 single point with band energies (6 atoms, 54 k-points, bands at 1 k-point): 8 s on 16 vCPUs (AMD EPYC).", "HSE06 single point (18 atoms, 16 k-points, cell with vacuum): 49 s on 16 vCPUs (AMD EPYC).", "Together these used 3.9 vCPU-hours.", "These runs were for 3 cuts of its faces together."]}}